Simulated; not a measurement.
{"formula": "AgAlO2", "space_group": "R-3m", "property": "orbital make-up of the electronic states", "method": {"name": "r²SCAN, with Löwdin's projections of the states", "program": "our DFT code", "known_error": "In our tests on 61 crystals, our DFT code and VASP agreed within 0.05 eV on a centre and 1 point on a share nine times in ten, but another choice of orbitals often changes a share by 10 to 60% of itself, and typically moves a centre by 0.1 eV, or by 0.3 for an early metal's d and 0.7 for a metal's p."}, "notes": ["Our DFT code projects the states on free atoms' orbitals, made orthogonal by Löwdin's method, and our own script averages over energy, so counts and shares are approximate.", "A shell's centre is the mean energy of the middle 80% of its filled states, over all its element's atoms, and its marks are the means around their 10% and 90% points. Its count includes its share of the bonds, so a formally empty shell has one too.", "What a shell has below the lowest energy that is counted, as in the 2s bands of N, O and F, is left out, so its count can be short.", "Energies are from the valence-band top, and states are counted down to −12 eV. A shell may have gaps between its marks, so its centre is a mean and needn't be a level. Weight in a distant band can pull a mark far out, and the centre too.", "The shares of the highest filled and the lowest empty state are means over any states that are degenerate with them. Those within 0.3 eV can differ, since a flatter band nearby can outweigh that state.", "The remaining notes are on the crystal's structure and ground state.", "r²SCAN puts Cu's and Ag's filled d levels too high, so such a compound's gap is typically 0.8 to 1.5 eV too narrow, and can close."], "caution": "Some of these results are doubtful; see the notes after them.", "values": {"filled_shells": {"Ag 4d": {"electrons_per_atom": 9.7, "centre_eV": -3.39, "lower_mark_eV": -5.1, "upper_mark_eV": -1.5}, "Al 3p": {"electrons_per_atom": 0.7, "centre_eV": -4.73, "lower_mark_eV": -6.4, "upper_mark_eV": -2.4}, "O 2p": {"electrons_per_atom": 5.1, "centre_eV": -3.75, "lower_mark_eV": -6.5, "upper_mark_eV": -1.6}}, "shares_within_0.3_eV_of_the_valence_band_top_percent": {"Ag 4d": 52, "O 2p": 39, "the rest": 8}, "shares_within_0.3_eV_of_the_conduction_band_bottom_percent": {"Ag 4d": 23, "O 2p": 19, "Al 3p": 1, "the rest": 58}, "shares_of_the_highest_filled_state_percent": {"Ag 4d": 52, "O 2p": 40, "the rest": 7}, "shares_of_the_lowest_empty_state_percent": {"Ag 4d": 24, "O 2p": 15, "the rest": 61}}, "structure": {"cell": {"a": 2.88, "c": 18.39}, "sites": [["Ag", "3a", 0, 0, 0], ["Al", "3b", 0, 0, 0.5], ["O", "6c", 0, 0, 0.1148]], "relaxed_in": "r²SCAN", "starting_structure": "a calculated one from the Materials Cloud three-dimensional crystals database, as copied in the data set Massive Atomic Diversity"}, "ground_state": {"method": "r²SCAN", "program": "our DFT code", "energy_above_hull_meV_per_atom": 0, "magnetic_order": "none"}, "notes_on_the_results": {"notes": ["The rest of the states lies in shells that aren't named, such as most elements' outer s, or in no orbital, as between the atoms. At the conduction-band bottom it is so large that the named shells are a poor description. Most metals' empty p shells aren't projected on, so their neighbours' counts and shares take in part of that weight."]}, "run_times": {"this_property": ["Our DFT code, r²SCAN single point with density of states (4 atoms, 10×10×10 k-mesh, 22×22×22 k-mesh for the density of states): 16 s on 4 vCPUs (Intel Xeon)."]}}